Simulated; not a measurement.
{"formula": "BiMgGaS4", "space_group": "Imma", "property": "relaxed structure and formation energy", "method": {"name": "r²SCAN", "program": "dft", "known_error": "On compounds other than oxides and halides in our tests, it missed measured formation enthalpies by 0.06 eV per atom and volumes by 1.6% on average. Its competing phases and elements may have used any of our builds. Put on one zero, their energies agreed within 0.13 meV per atom in nine of ten, but about one magnetic run in fifty ended in another state."}, "notes": ["A learned potential took the relaxation's first steps, and DFT finished it. No distortion of lower symmetry was looked for, except any that an order of spins or orbitals brings, so the crystal may be unstable against one.", "The values with spin–orbit coupling rest on a further run, with no atom moved. All the others leave it out. In our tests on four compounds of Pb, formation energies lay 0.12 eV per atom below measured enthalpies on average without the coupling, and 0.03 below with it.", "The hull is built from a list of measured and predicted phases of these elements, in the same method. Most of those were relaxed by a learned potential and then loosely by DFT, which in a few left the potential's cell as it was.", "Without spin–orbit coupling, which lowers free atoms of Tl, Pb, Bi and Po, the cohesive energy is too high.", "A label such as S1 counts that element's sites, in the structure's order.", "Our list of phases has no other structure of this formula, so none was compared.", "Without spin–orbit coupling, the gap in r²SCAN of a compound of Pb, Bi or Po can be far wider than the real one, as it is in PbTe and Bi₂Te₃."], "caution": "Some of these results are doubtful; see the notes after them.", "values": {"formation_energy_eV_per_atom": -0.85, "energy_above_hull_meV_per_atom": 87, "cohesive_energy_eV_per_atom": 3.51, "band_gap_eV": 0.25, "gap_is_direct": false, "least_direct_gap_eV": 1.22, "density_g_per_cm3": 4.58, "volume_Å3_per_atom": 22.34, "magnetic_order": "none", "formation_energy_with_spin_orbit_eV_per_atom": -0.799, "band_gap_with_spin_orbit_eV": 0.18, "least_direct_gap_with_spin_orbit_eV": 1.17, "dimensions_of_bonding": 3, "is_polar": false, "nearest_neighbours_Å": {"Ga–S": 2.31, "Mg–S": 2.63, "Bi–S": 2.78}, "neighbours": {"Bi": "6 S at 2.78 Å [BiS₆ octahedron, angles 86 to 94°]", "Mg": "6 S (2 at 2.63 and 4 at 2.64 Å) [MgS₆ octahedron, angles 86 to 94°]", "Ga": "4 S (2 at 2.31 and 2 at 2.33 Å) [GaS₄ tetrahedron, angles 101 to 116°]", "S1": "1 Ga at 2.33 Å, 1 Mg at 2.63 Å and 2 Bi at 2.78 Å", "S2": "1 Ga at 2.31 Å, 2 Mg at 2.64 Å and 1 Bi at 2.78 Å"}, "shortest_distances_of_other_pairs_Å": {"Bi–Bi": 3.77, "Bi–Mg": 3.81, "Mg–Mg": 3.84}, "lowest_mixture_of_other_formulas": [{"formula": "Bi2MgS4", "space_group": "C2/m", "share_of_atoms": 0.5, "formation_energy_eV_per_atom": -0.79, "structure_is_from": "OQMD"}, {"formula": "MgGa2S4", "space_group": "C2/c", "share_of_atoms": 0.5, "formation_energy_eV_per_atom": -1.083, "structure_is_from": "the Materials Project"}], "energy_above_that_mixture_meV_per_atom": 87}, "structure": {"cell": {"a": 7.537, "b": 7.679, "c": 10.809}, "sites": [["Bi", "4c", 0.25, 0.25, 0.25], ["Mg", "4a", 0, 0, 0], ["Ga", "4e", 0, 0.25, 0.62], ["S", "8h", 0, 0.0153, 0.7571], ["S", "8i", 0.2393, 0.25, 0.993]], "relaxed_in": "r²SCAN", "before_relaxation": {"source": "a calculated one from the Alexandria database", "space_group": "Imma", "cell": {"a": 7.589, "b": 7.739, "c": 10.886}, "sites": [["Bi", "4c", 0.25, 0.25, 0.25], ["Mg", "4a", 0, 0, 0], ["Ga", "4e", 0, 0.25, 0.6199], ["S", "8h", 0, 0.0146, 0.7577], ["S", "8i", 0.2378, 0.25, 0.9932]]}}, "notes_on_the_results": {"notes": ["With a gap as narrow as this crystal's, r²SCAN can put the wrong valley lowest, as it does in Ge.", "Through its 6 S, Bi shares edges with 2 Bi and 4 Mg, and corners with 6 Ga. Through its 6 S, Mg shares edges with 4 Bi and 2 Mg, and corners with 6 Ga. Through its 4 S, Ga shares corners with 6 Bi and 6 Mg.", "The formation energy is relative to rhombohedral Bi, hcp Mg, α-Ga and orthorhombic S₈.", "No moments survive from a start with parallel spins.", "The band gap is indirect, from the zone-boundary point k = (0, 0, 1) to Γ. The least direct gap lies at Γ. Here k is in the reciprocal axes of the conventional cell."]}, "run_times": {"relaxation_and_ground_state": ["The learned potential PET-MAD, first guess at the structure, which DFT may not use (14 atoms): 21 s on 4 vCPUs (AMD EPYC).", "r²SCAN single point, 5 runs (14 atoms): from 8 s (48 k-points, light settings) to 13 s (5×5×5 k-mesh) on 4 vCPUs (AMD EPYC), summing to 50 s.", "r²SCAN relaxation (14 atoms, 72 k-points, 5 steps): 9 s on 16 vCPUs (AMD EPYC).", "r²SCAN single point with band energies (14 atoms, 72 k-points, bands at 93 k-points): 10 s on 16 vCPUs (AMD EPYC).", "r²SCAN single point with band energies (14 atoms, 72 k-points, bands at 15 k-points): 12 s on 4 vCPUs (AMD EPYC).", "r²SCAN+SOC single point with band energies (14 atoms, 48 k-points, bands at 10 k-points): 11 s on 16 vCPUs (AMD EPYC).", "Together these used 14 vCPU-minutes."]}}